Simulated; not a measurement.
{"formula": "LaPtCuSn2", "space_group": "I-4m2", "property": "plasma frequency and Fermi velocity", "method": {"name": "r²SCAN", "program": "The DFT code and BoltzTraP2 26.3.1", "known_error": "In our tests on 28 metals, its plasma frequencies missed the measured ones by 13% in the median and were mostly too high, most of all in the magnets Fe and FeSn, at 1.7 and 2.6 times the measured."}, "notes": ["BoltzTraP2 interpolated the bands from 180 irreducible k-points. The sums over the Fermi surface are at 300 K, without spin–orbit coupling. The plasma frequency is Drude's, unscreened. All electrons are taken to have one mean free path λ, which isn't calculated. Correlations that make electrons heavier are left out."], "caution": "The crystal's structure or ground state is in some doubt; see the notes after the results.", "structure": {"cell": {"a": 4.565, "c": 10.826}, "sites": [["La", "2a", 0, 0, 0], ["Pt", "2c", 0, 0.5, 0.25], ["Cu", "2d", 0, 0.5, 0.75], ["Sn", "4e", 0, 0, 0.3693]], "relaxed_in": "r²SCAN", "starting_structure": "a guess, made by putting other elements into a structure that a learned potential had relaxed, and scaling its cell"}, "values": {"plasma_frequency_eV": 5.17, "rms_fermi_velocity_1e5_m_per_s": 7.86, "resistivity_times_mean_free_path_1e-16_ohm_m2": 15.0, "lowest_plasma_frequency_eV": 4.8, "highest_plasma_frequency_eV": 5.83, "resistivity_times_mean_free_path_along_best_axis_1e-16_ohm_m2": 11.9, "resistivity_times_mean_free_path_along_worst_axis_1e-16_ohm_m2": 17.2}, "ground_state": {"method": "r²SCAN", "program": "dft", "energy_above_hull_meV_per_atom": 91, "magnetic_order": "none"}, "notes_on_the_results": {"notes": ["The plasma frequency is 4.80 eV in the ab plane and 5.83 along c, with a root mean square of 5.17. On their own k-mesh, these sums have 0.37 states per eV and atom at the Fermi level.", "The resistivity times λ is 17.2 × 10⁻¹⁶ Ω m² in the ab plane and 11.9 along c, with a harmonic mean of 15.0.", "The remaining notes are on the crystal's structure and ground state.", "Another structure of this formula, one from OQMD in space group P2_1/m, lies 90 meV per atom below the crystal."]}, "run_times": {"this_property": ["r²SCAN single point with band energies, 3 runs (5 atoms, 400 k-points): from 25 s (bands at 320 k-points) to 36 s (bands at 180 k-points) on 4 vCPUs, summing to 87 s.", "BoltzTraP2, band interpolation and Boltzmann transport, 2 runs (5 atoms, 3 bands): 7 s (180 irreducible k-points) and 9 s (66 irreducible k-points) on 4 vCPUs (AMD EPYC).", "Together these used 6.9 vCPU-minutes."]}}